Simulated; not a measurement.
{"formula": "CoFeAlO4", "space_group": "P4_122", "property": "a calculation that gave no result", "of": {"calculation": "magnetocrystalline anisotropy", "settings": {"functional": "r2SCAN", "self-consistent": false}}, "method": {"name": "magnetocrystalline anisotropy, for the crystal as relaxed in r²SCAN+U (U = 2.3 eV on Co and 2.5 eV on Fe)", "program": "dft"}, "notes": ["The remaining notes are on the crystal's structure and ground state.", "In our tests on oxides, the gap in r²SCAN with a U missed measured ones by 0.5 eV on average, and was about as often too wide as too narrow.", "r²SCAN+U can choose the wrong magnetic order, or give one to a crystal that really has none."], "structure": {"cell": {"a": 5.865, "c": 8.25}, "sites": [["Co", "4c", 0.2509, 0.2509, 0.375], ["Fe", "4a", 0, 0.2573, 0], ["Al", "4b", 0.5, 0.2576, 0], ["O", "8d", 0.032, 0.2622, 0.7546], ["O", "8d", 0.2622, 0.4801, 0.9812]], "relaxed_in": "r²SCAN+U (U = 2.3 eV on Co and 2.5 eV on Fe)", "starting_structure": "a calculated one from the Open Quantum Materials Database"}, "ground_state": {"method": "r²SCAN+U", "program": "dft", "energy_above_hull_meV_per_atom": 11, "magnetic_order": "ferrimagnetic"}, "notes_on_the_results": {"notes": ["The anisotropy is not settled, since the spins' response to spin–orbit coupling comes out unstable. An unstable response may be the method's fault, or the calculated collinear order may be no minimum."]}, "run_times": {"this_calculation": ["r²SCAN single point with force-theorem magnetic anisotropy, stopped by an error, 3 runs (28 atoms, 32 k-points, spin-polarised): 54 to 83 s each on 16 vCPUs (AMD EPYC), summing to 3.4 min."]}}